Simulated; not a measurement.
{"formula": "TlBa2LaF8", "space_group": "I-4m2", "property": "spin–orbit splittings at the band edges", "method": {"name": "r²SCAN with spin–orbit coupling", "program": "dft", "known_error": "In our tests on 11 semiconductors with no atom heavier than tellurium, r²SCAN's split-off energies were typically 5% under the measured ones (in Carrier and Wei, arXiv:cond-mat/0403409), while its gaps are usually too narrow, and its spin splittings have had only one test against measurement (Sakano et al., arXiv:1205.3005)."}, "notes": ["The bands, and so the gap, were made self-consistent with spin–orbit coupling, with no atom moved.", "Coordinates of k are in the reciprocal axes of the conventional cell.", "The remaining notes are on the crystal's structure and ground state.", "Without spin–orbit coupling, the gap in r²SCAN of a halide of Tl or Pb is typically about 10% too narrow.", "With spin–orbit coupling a gap in r²SCAN is usually too narrow, so it needn't be nearer the real one than the gap without."], "structure": {"cell": {"a": 6.082, "c": 12.374}, "sites": [["Tl", "2a", 0, 0, 0], ["Ba", "2b", 0, 0, 0.5], ["Ba", "2c", 0, 0.5, 0.25], ["La", "2d", 0, 0.5, 0.75], ["F", "16j", 0.2255, 0.2563, 0.637]], "relaxed_in": "r²SCAN", "starting_structure": "a calculated one from the Alexandria database"}, "values": {"r²SCAN_gap_without_the_coupling_eV": 5.27, "r²SCAN_gap_with_the_coupling_eV": 5.1, "valence_top_at": "zone-boundary point k = (0.5, 0.5, 0.5)", "conduction_bottom_at": "near k = (0.47, 0, 0)", "valence_spin_splitting_meV": 1, "conduction_spin_splitting_meV": 9}, "ground_state": {"method": "r²SCAN", "program": "dft", "energy_above_hull_meV_per_atom": 32, "magnetic_order": "none"}, "notes_on_the_results": {"notes": ["Without the coupling, neither edge is a threefold level that lies clear of the other bands, so no split-off energy is given.", "Spins at the valence edge: the band's two branches lie 1.2 meV apart. The edge is a valley away from the k-points at which time reversal makes them meet, so it has no linear coefficient.", "Spins at the conduction edge: the band's two branches lie 9.4 meV apart. The edge is a valley away from the k-points at which time reversal makes them meet, so it has no linear coefficient. Of such points the band comes nearest to the edge at the zone-boundary point k = (0.5, 0, 0.5), 3.1 meV higher, near which its branches part by 2αk, with α of 0.12 eV Å along [0 1 0] and next to nothing across it."]}, "run_times": {"this_property": ["r²SCAN+SOC single point with band energies (12 atoms, 36 k-points, with a search for the band edges over many further k-points): 42 s on 16 vCPUs (Intel Xeon)."]}}